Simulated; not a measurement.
{"material": "anatase TiO₂ with 1 Hf for Ti in 8 formula units, as a (001) film at −2% biaxial strain", "wanted": "its permittivity, soft modes and gap, as a capacitor's dielectric", "series": ["anatase TiO₂ with 1 M for Ti in 8 formula units, as a (001) film at −2% biaxial strain: M changes", "anatase TiO₂ with 1 Hf for Ti in 8 formula units, as a (hkl) film at −2% biaxial strain: the film's plane changes", "anatase TiO₂ with 1 Hf for Ti in 8 formula units, as a (001) film under biaxial strain: the strain changes"], "method": "Plane-wave PAW DFT in VASP 6.6.1 (a patched build, r10), at 0 K and without spin, in a neutral periodic cell, Ti₇HfO₁₆. It has a cutoff of 600 eV, mostly the GW potentials, a correction for Pulay stress, and 8 k-points, moved a quarter of a step off Γ. The learned potential PET-MAD searched for distortions from 33 shaken starts, and PBEsol relaxed its lowest minimum. Each functional relaxed the atoms and the lattice itself, and went on downhill wherever a vibration at Γ was unstable, alone or with a strain, whose stiffness was taken from the learned potential. So only distortions with this cell's period were tried. The film is a bulk cell with no surfaces, which can stretch and shear out of its plane. Its strain is counted from the stress-free cell's lattice in the same functional, with the shear that its dopants' order gives it, and is positive in tension. Force constants are by central differences: along all 69 directions in PBEsol, and along the soft and polar ones (15 in r²SCAN+rVV10 and 17 in the LDA) in the others, with PBEsol's between the rest. Optical permittivities and Born charges are by perturbation theory, which VASP doesn't have for meta-GGAs. So each permittivity that is labelled r²SCAN+rVV10 has that functional's structure and forces, but PBEsol's optical part and Born charges on that structure. For fields of 1 MV/cm, the atoms are relaxed at fixed strain under the field's forces on their zero-field Born charges, with the symmetry that the field leaves. Gaps are on a finer mesh through Γ. A hybrid's is for the r²SCAN+rVV10 structure, as PBEsol's gap there plus the hybrid's change from it on a coarse mesh. The dielectric-dependent hybrid is PBE0 with its share of exact exchange set to 1 over PBEsol's mean optical permittivity there.", "definitions": "Permittivities are relative and at fixed strain, for one domain with classical ions at 0 K, and have no part from moving walls, hopping defects or carriers. a, b and c are the conventional axes of the ideal anatase structure, as this cell deforms them. Where it shears them, values along a, b and c are along the three perpendicular directions that lie nearest to them. A mean is a third of the trace. A numerical range is for every force constant being 0.1 eV/Å² stiffer or softer, and a permittivity is given as over a value where a direction that carries a dipole is too flat to resolve. The permittivity between two fields is the change in electric displacement over the change in field, each applied to the relaxed cell. An axis's soft mode is the lowest transverse vibration that gives at least a tenth of the ions' permittivity along it, or else the one that gives most. Where several give about a tenth, a slight change in the forces can change which that is. Even with no strain, a film's plane can split equal vibrations, and so their share. A negative frequency is an imaginary one. A polar distortion is one that allows a polarisation which the ions on their ideal sites wouldn't, and may be only a dopant's off-centring. Shifts are from the nearest ideal sites, less the anions' mean shift. Their polarisation has no part from the electrons, and includes that of the atoms that move around a dopant or vacancy, which isn't ferroelectricity. Space groups hold within 0.012 Å, and coordinations are Hoppe's effective ones. A cell's framework is the bonds of the cations on Ti's sites, up to 1.3 times each one's mean length. The cell counts as its phase while it keeps most of the ideal framework's bonds, gains few others, and keeps roughly its shape, so it may be tilted, distorted, or rebuilt around a dopant.", "known_errors": ["Against measurements, where the first method is judged by marks that were set beforehand. In these checks alone, a cell with any polar distortion counts as having a 1/ε of 0, since none of the measured crystals is ferroelectric.", "1/ε of rutile, anatase, SnO₂ and GeO₂ at room temperature, in r²SCAN+rVV10, PBEsol and the LDA: 7 values are off by a mean 27%, 31% and 21%, or with signs −23%, −31% and −19% (mark 20%). That misses.", "1/ε of rutile, titanates and BaZrO₃ under 50 K, in r²SCAN+rVV10, PBEsol and the LDA: 6 values are off by a mean 32%, 49% and 31%, or with signs −27%, −49% and −2.7% (mark 20%). That misses.", "1/ε between undoped oxides or their axes, in r²SCAN+rVV10, PBEsol and the LDA: 20 changes are off by 23%, 24% and 26% of their mean size (mark 50%); the sign is right in 20, 20 and 20 of 20 (mark 80%). That passes. Scored again afterwards, with each polar cell's own permittivity: 20 changes are off by 24%, 26% and 26% of their mean size; the sign is right in 20, 19 and 20 of 20.", "1/ε with doping or alloying, in rutile, perovskites and MgO, where Al in rutile has only a sign, in r²SCAN+rVV10, PBEsol and the LDA: 7 changes are off by 132%, 122% and 136% of their mean size (mark 50%); the sign is right in 8, 5 and 7 of 10 (mark 80%). That misses. Scored again afterwards, with each polar cell's own permittivity: 7 changes are off by 62%, 72% and 63% of their mean size; the sign is right in 8, 6 and 7 of 10.", "Anatase's soft mode under strain, with no measurement on strained rutile, in r²SCAN+rVV10, PBEsol and the LDA: 3 changes are off by 113%, 121% and 62% of their mean size (mark 50%); the sign is right in 3, 3 and 3 of 3 (mark 100%). That misses.", "SrTiO₃'s permittivity between ±1 MV/cm at room temperature, from a fit that is probably extrapolated, and which of two directions in rutile a field lowers more, in r²SCAN+rVV10, PBEsol and the LDA: 1 value is off by 39%, 54% and 17%, or with signs 39%, 54% and 17% (mark 30%); the sign is right in 1, 1 and 1 of 1 (mark 100%). That misses.", "Undoped oxides' soft modes at room temperature, in r²SCAN+rVV10, PBEsol and the LDA: 11 values are off by a mean 17%, 27% and 15%, or with signs −14%, −27% and −9% (mark 15%). That misses.", "Lattice constants from rutile to RuO₂, IrO₂ and SnO₂, in r²SCAN+rVV10, PBEsol and the LDA: 6 changes are off by 10%, 17% and 16% of their mean size (mark 20%); the sign is right in 6, 6 and 6 of 6 (mark 100%). That passes.", "Undoped oxides' lattice constants at room temperature, in r²SCAN+rVV10, PBEsol and the LDA: 12 values are off by a mean 0.2%, 0.3% and 1.2%, or with signs −0.2%, −0.3% and −1.2% (mark 0.5%). That passes.", "Undoped oxides' optical permittivity, which for the first method is PBEsol's on its structure, in r²SCAN+rVV10, PBEsol and the LDA: 7 values are off by a mean 15%, 16% and 15%, or with signs 15%, 16% and 15% (mark 10%). That misses.", "Undoped oxides' gaps, mostly optical ones, in HSE06, the dielectric-dependent hybrid, r²SCAN+rVV10, PBEsol and the LDA: 18 values are off by a mean 8%, 6%, 29%, 42% and 40%, or with signs −2.6%, 3.0%, −29%, −42% and −40% (mark 10%); 11 changes are off by 38%, 20%, 38%, 48% and 43% of their mean size (mark 50%); the sign is right in 10, 11, 10, 9 and 10 of 11 (mark 80%). That passes.", "A ferroelectric cell's permittivity is that of one frozen domain. So a dopant or strain that makes it more polar can lower it here, and yet raise it at room temperature, by bringing the Curie point nearer. No such permittivity has a check against measurements.", "A finer k-mesh moved a soft mode's force constant by up to 0.1 eV/Å² in rutile, anatase and SrTiO₃, which is about 3% of a permittivity of 100, and 30% of one of 1,000. Equivalent axes can differ by as much. Four cases were repeated whole on finer meshes, which moved their gaps by under 1%.", "In the first 63 repeats in Quantum ESPRESSO, with other potentials, PBEsol's 1/ε differed by a median 3%. Soft crystals differed more: KTaO₃'s permittivity was about 330 here and 2,500 there, and BaO's 109 and 75.", "A doped cell is one arrangement, and not an average over them. So the arrangement, and the cell's shape, can decide the sign of a change, and of a trend with the share.", "The learned potential slightly favours polar forms. Of the first 135 cells that were searched again from another seed, two ended lower, by 1 and 4 meV per formula unit. "], "doubts": ["Some of these results are doubtful; see the notes after them."], "static_permittivity_normal_to_the_film": {"r²SCAN+rVV10": 24.9, "PBEsol": 26.3, "LDA": 24.1}, "static_permittivity_along_a_b_c": {"r²SCAN+rVV10": [40.4, 40.4, 24.9], "PBEsol": [43.4, 43.4, 26.3], "LDA": [37.5, 37.5, 24.1]}, "mean_static_permittivity": {"r²SCAN+rVV10": 35.2, "PBEsol": 37.7, "LDA": 33.0}, "optical_permittivity_along_a_b_c": {"PBEsol on the r²SCAN+rVV10 structure": [6.44, 6.44, 5.78], "PBEsol": [6.42, 6.42, 5.78], "LDA": [6.46, 6.46, 5.8]}, "normal to the film": {"static_permittivity's_numerical_range": {"r²SCAN+rVV10": [24.7, 25.2], "PBEsol": [26.1, 26.6], "LDA": [23.9, 24.3]}, "permittivity_between_fields_of_±1_MV_per_cm": {"r²SCAN+rVV10": 24.9, "PBEsol": 26.4, "LDA": 24.1}, "polarisation_gained_in_each_field_uC_per_cm2": {"r²SCAN+rVV10": [2.12, 2.12], "PBEsol": [2.25, 2.25], "LDA": [2.05, 2.05]}, "energy_stored_in_each_field_J_per_cm3": {"r²SCAN+rVV10": [1.06, 1.06], "PBEsol": [1.12, 1.12], "LDA": [1.02, 1.02]}}, "soft_mode_along_a_b_c_per_cm": {"r²SCAN+rVV10": [260, 260, 299], "PBEsol": [136, 136, 287], "LDA": [255, 255, 302]}, "its_share_of_the_ions'_permittivity": {"r²SCAN+rVV10": [0.54, 0.54, 0.41], "PBEsol": [0.11, 0.11, 0.43], "LDA": [0.51, 0.51, 0.34]}, "the_cell's_lowest_and_highest_optical_vibration_per_cm": {"PBEsol": [14, 874]}, "gap_eV": {"r²SCAN+rVV10": 2.78, "PBEsol": 2.37, "LDA": 2.36, "HSE06": 3.93, "dielectric-dependent hybrid": 3.84}, "dielectric-dependent_hybrid's_share_of_exact_exchange": 0.161, "space_group": {"r²SCAN+rVV10": "P-4", "PBEsol": "P-42m", "LDA": "P-4"}, "a_b_c_A": {"r²SCAN+rVV10": [3.724, 3.724, 9.97], "PBEsol": [3.719, 3.719, 10.014], "LDA": [3.692, 3.692, 9.92]}, "angles_deg": {"r²SCAN+rVV10": [90.0, 90.0, 90.0], "PBEsol": [90.0, 90.0, 90.0], "LDA": [90.0, 90.0, 90.0]}, "volume_per_formula_unit_A3": {"r²SCAN+rVV10": 34.56, "PBEsol": 34.62, "LDA": 33.8}, "mean_polar_shift_of_Ti_along_a_b_c_A": {"r²SCAN+rVV10": [0.0, 0.0, 0.0], "PBEsol": [0.0, 0.0, 0.0], "LDA": [0.0, 0.0, 0.0]}, "saddles_that_it_left": {"r²SCAN+rVV10": ["P-42m, with a vibration of 36i per cm, for a gain of 0.17 meV per formula unit"], "LDA": ["P-42m, with a vibration of 40i per cm, for a gain of 0.24 meV per formula unit"]}, "as_a_film": {"normal_along_a_b_c": [0.0, 0.0, 1.0], "mean_stress_in_the_plane_GPa": {"r²SCAN+rVV10": -5.8, "PBEsol": -5.5, "LDA": -5.6}, "energy_over_the_stress-free_cell_meV_per_formula_unit": {"r²SCAN+rVV10": 26.1, "PBEsol": 24.2, "LDA": 24.8}}, "what_explains_them_in_r²SCAN+rVV10": {"by_element": {"Ti": {"mean_bond_A": 1.934, "shortest_bond_A": 1.878, "coordination": 5.8, "largest_shift_A": 0.07, "mean_PBEsol_born_charge_along_a_b_c_e": [6.46, 6.46, 5.39]}, "Hf": {"mean_bond_A": 2.036, "shortest_bond_A": 2.007, "coordination": 5.9, "largest_shift_A": 0.0, "mean_PBEsol_born_charge_along_a_b_c_e": [5.76, 5.76, 5.64]}, "O": {"largest_shift_A": 0.18, "mean_PBEsol_born_charge_along_a_b_c_e": [-3.19, -3.19, -2.71]}}, "framework's_bonds": {"ideal": 48, "lost": 0, "new": 0}, "valence_edge": {"over_the_mean_potential_at_the_oxygen_cores_eV": 122.2, "elements'_shares": {"O": 0.97}}, "conduction_edge": {"over_the_mean_potential_at_the_oxygen_cores_eV": 124.98, "elements'_shares": {"Ti": 0.98}}}, "changes": {"from": "anatase TiO₂ with 1 Hf for Ti in 8 formula units, as a (001) film at 0% biaxial strain", "1000 over the static permittivity normal to the film": {"r²SCAN+rVV10": 0.4, "PBEsol": 0.4, "LDA": 0.9, "methods_agree_on_the_sign": "too close to tell"}, "1000 over the mean static permittivity": {"r²SCAN+rVV10": 10.5, "PBEsol": 11.3, "LDA": 9.7, "methods_agree_on_the_sign": "yes"}, "the permittivity between fields of ±1 MV/cm normal to the film": {"r²SCAN+rVV10": -0.3, "PBEsol": -0.3, "LDA": -0.5, "methods_agree_on_the_sign": "too close to tell"}, "the gap, in eV": {"r²SCAN+rVV10": 0.24, "PBEsol": 0.22, "LDA": 0.24, "HSE06": 0.24, "dielectric-dependent hybrid": 0.26, "methods_agree_on_the_sign": "yes"}}, "r²SCAN+rVV10_structure": {"cell_A": [[3.724, 3.724, 0.0], [3.724, -3.724, 0.0], [0.0, 0.0, -9.97]], "fractional_positions": {"Ti": "0.0000 0.5000 0.5000; 0.2466 0.2515 0.2435; 0.0000 0.0000 0.9993; 0.2485 0.7466 0.7565; 0.7515 0.2534 0.7565; 0.7534 0.7485 0.2435; 0.5000 0.5000 0.0007", "Hf": "0.5000 0.0000 0.5000", "O": "0.0000 0.5000 0.2894; 0.0000 0.5000 0.7106; 0.0000 0.0000 0.7982; 0.5000 0.0000 0.2876; 0.2495 0.2508 0.0436; 0.2267 0.2448 0.4453; 0.5000 0.0000 0.7124; 0.0000 0.0000 0.1988; 0.2552 0.7267 0.5547; 0.2492 0.7495 0.9564; 0.5000 0.5000 0.8012; 0.7448 0.2733 0.5547; 0.7505 0.7492 0.0436; 0.7733 0.7552 0.4453; 0.7508 0.2505 0.9564; 0.5000 0.5000 0.2018"}}, "notes_on_the_results": {"doubts": ["In PBEsol a vibration is so flat that the space group, and the directions of any tilts or polarisation, aren't settled."]}, "run_times": ["a search with the learned potential PET-MAD, 2 runs (24 atoms): 83 to 122 s each on 16 vCPUs (AMD EPYC).", "PBEsol relaxation in VASP, 4 runs (24 atoms): 85 to 304 s each on 16 vCPUs (AMD EPYC, Intel Xeon).", "PBEsol forces on displaced atoms in VASP, 2 runs (24 atoms): 836 to 1,347 s each on 16 vCPUs (AMD EPYC, Intel Xeon).", "r²SCAN+rVV10 relaxation in VASP, 4 runs (24 atoms): 659 to 1,288 s each on 16 vCPUs (AMD EPYC).", "PBEsol permittivity and Born charges by perturbation theory in VASP, 3 runs (24 atoms): 523 to 766 s each on 16 vCPUs (AMD EPYC, Intel Xeon).", "r²SCAN+rVV10 forces on displaced atoms in VASP, 9 runs (24 atoms): 510 to 986 s each on 16 vCPUs (AMD EPYC, Intel Xeon).", "r²SCAN+rVV10 relaxation under constant forces in VASP, 2 runs (24 atoms): 349 to 1,282 s each on 16 vCPUs (AMD EPYC).", "r²SCAN+rVV10 levels on a fine mesh in VASP (24 atoms): 502 s on 16 vCPUs (AMD EPYC).", "PBEsol relaxation under constant forces in VASP (24 atoms): 196 s on 16 vCPUs (AMD EPYC).", "PBEsol levels on a fine mesh in VASP, 3 runs (24 atoms): 250 to 381 s each on 16 vCPUs (AMD EPYC).", "LDA relaxation in VASP, 3 runs (24 atoms): 174 to 332 s each on 16 vCPUs (AMD EPYC, Intel Xeon).", "LDA forces on displaced atoms in VASP, 6 runs (24 atoms): 86 to 486 s each on 16 vCPUs (AMD EPYC, Intel Xeon).", "LDA permittivity and Born charges by perturbation theory in VASP (24 atoms): 802 s on 16 vCPUs (Intel Xeon).", "LDA relaxation under constant forces in VASP (24 atoms): 309 s on 16 vCPUs (AMD EPYC).", "LDA levels on a fine mesh in VASP (24 atoms): 303 s on 16 vCPUs (AMD EPYC).", "HSE06 single point in VASP, 2 runs (24 atoms): 866 to 934 s each on 32 vCPUs (AMD EPYC).", "dielectric-dependent hybrid single point in VASP (24 atoms): 1,032 s on 32 vCPUs (AMD EPYC)."]}